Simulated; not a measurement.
{"formula": "Sc4FeRh3", "space_group": "I4/mmm", "property": "orbital make-up of the electronic states", "method": {"name": "r²SCAN, with Löwdin's projections of the states", "program": "our DFT code", "known_error": "In our tests on 61 crystals, our DFT code and VASP agreed within 0.05 eV on a centre and 1 point on a share nine times in ten, but another choice of orbitals often changes a share by 10 to 60% of itself, and typically moves a centre by 0.1 eV, or by 0.3 for an early metal's d and 0.7 for a metal's p."}, "notes": ["Our DFT code projects the states on free atoms' orbitals, made orthogonal by Löwdin's method, and our own script averages over energy, so counts and shares are approximate.", "A shell's centre is the mean energy of the middle 80% of its filled states, over all its element's atoms, and its marks are the means around their 10% and 90% points. Its count includes its share of the bonds, so a formally empty shell has one too.", "Energies are from the Fermi level, and states are counted down to −12 eV, or −17 for Sc 3d. A shell may have gaps between its marks, so its centre is a mean and needn't be a level. Weight in a distant band can pull a mark far out, and the centre too.", "Densities of states are of both spins, and are converged to about 5%, except beside narrow peaks and in dips. Those at the Fermi level are averaged over about 0.1 eV, so beside a steep edge they take in its tail.", "The rest of the states lies in shells that aren't named, such as most elements' outer s, or in no orbital, as between the atoms. Most metals' empty p shells aren't projected on, so their neighbours' counts and shares take in part of that weight.", "The d shell of Sc is wide enough to take in part of the neighbours' states, so its weight in the filled states and at the Fermi level can be too high.", "The remaining notes are on the crystal's structure and ground state.", "r²SCAN puts the magnetic metals Cr, Fe and Co too low in energy beside many of their compounds, so one that has been made can seem unstable, most of all where that element is among its competing phases.", "r²SCAN can give a metal moments that are too large, or that the real one lacks, and can choose the wrong order."], "caution": "The crystal's structure or ground state is in some doubt; see the notes after the results.", "structure": {"cell": {"a": 4.561, "c": 12.748}, "sites": [["Sc", "8g", 0, 0.5, 0.1243], ["Fe", "2a", 0, 0, 0], ["Rh", "2b", 0, 0, 0.5], ["Rh", "4e", 0, 0, 0.248]], "relaxed_in": "r²SCAN", "starting_structure": "a calculated one from the Alexandria database"}, "values": {"filled_shells": {"Sc 3d": {"electrons_per_atom": 1.8, "centre_eV": -2.33, "lower_mark_eV": -4.0, "upper_mark_eV": -0.5}, "Fe 3d": {"electrons_per_atom": 6.8, "centre_eV": -2.01, "lower_mark_eV": -3.5, "upper_mark_eV": -0.6}, "Rh 4d": {"electrons_per_atom": 8.4, "centre_eV": -2.84, "lower_mark_eV": -3.9, "upper_mark_eV": -1.7}}, "states_at_the_fermi_level_per_eV_per_atom": 0.3, "mean_states_per_eV_per_atom_in_ranges_from_the_fermi_level": {"−1.5 to 0 eV": 0.63, "−0.3 to 0 eV": 0.27, "0 to 0.3 eV": 0.38, "0 to 1.5 eV": 0.73}, "shares_at_the_fermi_level_percent": {"Sc 3d": 37, "Rh 4d": 26, "Fe 3d": 9, "the rest": 28}, "states_at_the_fermi_level_per_eV_per_atom_of_its_element": {"Sc 3d": 0.22, "Fe 3d": 0.21, "Rh 4d": 0.21}}, "ground_state": {"method": "r²SCAN", "program": "our DFT code", "energy_above_hull_meV_per_atom": 70, "magnetic_order": "antiferromagnetic", "kind_of_order_is_decided_in_this_method": false}, "notes_on_the_results": {"notes": ["Within 1.5 eV of the Fermi level the density of states, per eV and atom and averaged over about 0.1 eV, is highest (1.32) at −0.65 eV. It stays above half of that from −0.88 to −0.43 eV. Within 1.5 eV of the Fermi level it is lowest (0.26) at −0.10 eV.", "The remaining notes are on the crystal's structure and ground state.", "The magnetic order is undecided, since the lowest states are too close to rank with confidence.", "The pattern of the opposed spins is in doubt, since the order that was lowest in rougher runs seems to lack a change of structure by which the ground state gained.", "In its magnetic order, a distortion strains the crystal by up to 1.5%, which is averaged out in the structure that is given."]}, "run_times": {"this_property": ["Our DFT code, r²SCAN single point with density of states, with its SCF unconverged (16 atoms, 6×6×6 k-mesh, 1,440-point k-mesh for the density of states, spin-polarised): 12 min on 4 vCPUs (Intel Xeon).", "Our DFT code, r²SCAN single point with density of states (16 atoms, 6×6×6 k-mesh, 1,440-point k-mesh for the density of states, spin-polarised): 8.1 min on 16 vCPUs (Intel Xeon).", "Together these used 3.0 vCPU-hours."]}}